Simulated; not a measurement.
{"material": "amorphous La₀.₈Dy₀.₂O₁.₅ on GaN", "family": "amorphous insulators on GaN and silicon carbide", "design": {"channel": "GaN", "host": "La", "guest": "Dy", "share": 0.2, "nitrogen": 0}, "what": "one periodic stack of amorphous La₀.₈Dy₀.₂O₁.₅ and GaN(0001), with two interfaces", "formula": "Dy8Ga120La32H18N120O69", "method": "Quenched from the melt with the learned potential PET-MAD, and partly relaxed in r²SCAN (our DFT code) with the channel's inner planes held. The barriers use this stack's line-up, HSE06 edges for the channel, and dielectric-dependent PBE0 edges for the vibrating glass. The channel is two mirrored halves, whose backs are capped with hydrogen and face each other across a gap.", "check_against_measurements": {"summary": "Barriers for holes were compared with 18 photoemission values from three groups, mostly of simple oxides on GaN. A change of insulator within one group's values was 0.63 eV off, against 1.03 eV for predicting no change, but among the metal oxides alone it was hardly better than predicting no change. Barriers for electrons failed the same check (1.6 eV off, no better than no change), and oxynitrides, the interface's own dipole and the other properties are unchecked.", "properties": {"barrier for holes": {"bar": "missed, with an error in a change of 0.63 eV, where 0.5 was allowed and predicting no change gives 1.03", "least_change_taken_as_resolved": "0.65 eV"}}, "failed": {"barrier for electrons": "an error in a change of 1.63 eV, against a bar of 0.50 and 1.60 for predicting no change"}}, "known_limit": "Against 12 measured cases on GaN and SiC, ten of this method's conduction edges were within about 0.8 eV, as often high as low. MgO's was about 3 eV too low, and that of an oxide of Al and Ti 1.5 eV too high. So a change in the barrier for electrons between insulators was no better than predicting none. Where our DFT code holds a lanthanide's 4f shell in the core, it uses pslibrary's PAW files with an added f projector. That projector was set by agreement with VASP, so a repeat in VASP isn't wholly independent.", "caveats": ["The learned potential treated Dy as Y. DFT has Dy with its 4f shell in the core, so the edges leave out any 4f levels.", "By our own rule, a cell is partly crystallised if its cations' strongest Bragg peak is over half a perfect crystal's. Glassy ones have 0.15 to 0.4 of it, and some lie between.", "The hybrid's gaps of these glasses can miss those of real films by about 2 eV either way. Silica's is 9.9 eV against a measured 8.9 (Afanas'ev and Stesmans, 2000), and MgO's barriers on GaN are 2.3 eV for holes and 0.1 for electrons, against a measured 1.2 and 2.8 (Supardan and colleagues, 2019)."], "against_photoemission": "This very pair wasn't compared. In the check's La₂O₃ on GaN, the barrier for holes is 0.97 eV below one group's measured value. This design may miss by another amount.", "quench_ps": 13.8, "partly_crystallised": false, "strongest_bragg_peak_of_the_cations": 0.41, "barriers_ev": {"electrons": 1.921, "holes": -0.086}, "r2scan_gap_at_one_k_point_ev": 1.828, "largest_force_left_ev_angstrom": 0.042, "structure_from_learned_potential": {"lattice_angstrom": [[9.567, 5.524, 0.0], [-9.567, 5.524, 0.0], [0.0, 0.0, 48.675]], "sites_fractional": [["Ga", 0.0059, 0.5, 0.5769], ["Ga", 0.1733, 0.8415, 0.5758], ["Ga", 0.0003, 0.9969, 0.5747], ["Ga", 0.1818, 0.3287, 0.578], ["Ga", 0.3304, 0.6644, 0.5775], ["Ga", 0.3503, 0.1701, 0.5785], ["Ga", 0.5062, 0.5056, 0.5685], ["Ga", 0.6693, 0.8319, 0.5787], ["Ga", 0.5031, 0.9948, 0.5801], ["Ga", 0.6745, 0.3371, 0.5677], ["Ga", 0.8466, 0.6711, 0.5773], ["Ga", 0.8449, 0.1718, 0.5768], ["N", 0.1678, 0.6697, 0.5633], ["N", 0.3463, 0.0049, 0.5636], ["N", 0.177, 0.1623, 0.5639], ["N", 0.3372, 0.5005, 0.5628], ["N", 0.5023, 0.8296, 0.5646], ["N", 0.5067, 0.3379, 0.5624], ["N", 0.6764, 0.6698, 0.5637], ["N", 0.8321, 0.9997, 0.5634], ["N", 0.6718, 0.1673, 0.5645], ["N", 0.8409, 0.503, 0.5623], ["N", 0.0045, 0.8345, 0.5618], ["N", 0.0142, 0.3355, 0.564], ["Ga", 0.1669, 0.6675, 0.5234], ["Ga", 0.3352, 0.0005, 0.5236], ["Ga", 0.168, 0.1661, 0.5236], ["Ga", 0.3309, 0.5001, 0.5223], ["Ga", 0.5001, 0.8328, 0.5241], ["Ga", 0.4981, 0.3316, 0.5211], ["Ga", 0.6705, 0.6702, 0.5225], ["Ga", 0.8328, 0.9996, 0.5232], ["Ga", 0.6666, 0.163, 0.5228], ["Ga", 0.8371, 0.5032, 0.5219], ["Ga", 0.0013, 0.8339, 0.5225], ["Ga", 0.0021, 0.3337, 0.5236], ["N", 0.0, 0.5, 0.5099], ["N", 0.1667, 0.8333, 0.5099], ["N", 0.0, 0.0, 0.5099], ["N", 0.1667, 0.3333, 0.5099], ["N", 0.3333, 0.6667, 0.5099], ["N", 0.3333, 0.1667, 0.5099], ["N", 0.5, 0.5, 0.5099], ["N", 0.6667, 0.8333, 0.5099], ["N", 0.5, 0.0, 0.5099], ["N", 0.6667, 0.3333, 0.5099], ["N", 0.8333, 0.6667, 0.5099], ["N", 0.8333, 0.1667, 0.5099], ["Ga", 0.0, 0.5, 0.4697], ["Ga", 0.1667, 0.8333, 0.4697], ["Ga", 0.0, 0.0, 0.4697], ["Ga", 0.1667, 0.3333, 0.4697], ["Ga", 0.3333, 0.6667, 0.4697], ["Ga", 0.3333, 0.1667, 0.4697], ["Ga", 0.5, 0.5, 0.4697], ["Ga", 0.6667, 0.8333, 0.4697], ["Ga", 0.5, 0.0, 0.4697], ["Ga", 0.6667, 0.3333, 0.4697], ["Ga", 0.8333, 0.6667, 0.4697], ["Ga", 0.8333, 0.1667, 0.4697], ["N", 0.1667, 0.6667, 0.4566], ["N", 0.3333, 1.0, 0.4566], ["N", 0.1667, 0.1667, 0.4566], ["N", 0.3333, 0.5, 0.4566], ["N", 0.5, 0.8333, 0.4566], ["N", 0.5, 0.3333, 0.4566], ["N", 0.6667, 0.6667, 0.4566], ["N", 0.8333, 1.0, 0.4566], ["N", 0.6667, 0.1667, 0.4566], ["N", 0.8333, 0.5, 0.4566], ["N", 0.0, 0.8333, 0.4566], ["N", 1.0, 0.3333, 0.4566], ["Ga", 0.1667, 0.6667, 0.4164], ["Ga", 0.3333, 1.0, 0.4164], ["Ga", 0.1667, 0.1667, 0.4164], ["Ga", 0.3333, 0.5, 0.4164], ["Ga", 0.5, 0.8333, 0.4164], ["Ga", 0.5, 0.3333, 0.4164], ["Ga", 0.6667, 0.6667, 0.4164], ["Ga", 0.8333, 1.0, 0.4164], ["Ga", 0.6667, 0.1667, 0.4164], ["Ga", 0.8333, 0.5, 0.4164], ["Ga", 0.0, 0.8333, 0.4164], ["Ga", 1.0, 0.3333, 0.4164], ["N", 0.0, 0.5, 0.4032], ["N", 0.1667, 0.8333, 0.4032], ["N", 0.0, 0.0, 0.4032], ["N", 0.1667, 0.3333, 0.4032], ["N", 0.3333, 0.6667, 0.4032], ["N", 0.3333, 0.1667, 0.4032], ["N", 0.5, 0.5, 0.4032], ["N", 0.6667, 0.8333, 0.4032], ["N", 0.5, 0.0, 0.4032], ["N", 0.6667, 0.3333, 0.4032], ["N", 0.8333, 0.6667, 0.4032], ["N", 0.8333, 0.1667, 0.4032], ["Ga", 0.0, 0.5, 0.363], ["Ga", 0.1667, 0.8333, 0.363], ["Ga", 0.0, 0.0, 0.363], ["Ga", 0.1667, 0.3333, 0.363], ["Ga", 0.3333, 0.6667, 0.363], ["Ga", 0.3333, 0.1667, 0.363], ["Ga", 0.5, 0.5, 0.363], ["Ga", 0.6667, 0.8333, 0.363], ["Ga", 0.5, 0.0, 0.363], ["Ga", 0.6667, 0.3333, 0.363], ["Ga", 0.8333, 0.6667, 0.363], ["Ga", 0.8333, 0.1667, 0.363], ["N", 0.1667, 0.6667, 0.3498], ["N", 0.3333, 1.0, 0.3498], ["N", 0.1667, 0.1667, 0.3498], ["N", 0.3333, 0.5, 0.3498], ["N", 0.5, 0.8333, 0.3498], ["N", 0.5, 0.3333, 0.3498], ["N", 0.6667, 0.6667, 0.3498], ["N", 0.8333, 1.0, 0.3498], ["N", 0.6667, 0.1667, 0.3498], ["N", 0.8333, 0.5, 0.3498], ["N", 0.0, 0.8333, 0.3498], ["N", 1.0, 0.3333, 0.3498], ["H", 0.3333, 1.0, 0.3289], ["H", 0.1667, 0.1667, 0.3289], ["H", 0.3333, 0.5, 0.3289], ["H", 0.5, 0.8333, 0.3289], ["H", 0.6667, 0.6667, 0.3289], ["H", 0.6667, 0.1667, 0.3289], ["H", 0.8333, 0.5, 0.3289], ["H", 0.0, 0.8333, 0.3289], ["H", 1.0, 0.3333, 0.3289], ["Ga", 0.0029, 0.4976, 0.0083], ["Ga", 0.1619, 0.8344, 0.0004], ["Ga", 0.9942, 0.9943, 0.9979], ["Ga", 0.1719, 0.3312, 0.9992], ["Ga", 0.3309, 0.6644, 0.9976], ["Ga", 0.3411, 0.1617, 0.0], ["Ga", 0.5035, 0.4949, 0.9972], ["Ga", 0.6606, 0.8209, 0.9989], ["Ga", 0.4994, 0.9929, 0.9986], ["Ga", 0.667, 0.3275, 0.0123], ["Ga", 0.8279, 0.6534, 0.9986], ["Ga", 0.8335, 0.1679, 0.9981], ["N", 0.1666, 0.6673, 0.0132], ["N", 0.335, 0.9946, 0.0136], ["N", 0.1684, 0.1605, 0.0118], ["N", 0.3376, 0.4996, 0.0116], ["N", 0.4971, 0.8267, 0.0128], ["N", 0.5012, 0.3319, 0.0144], ["N", 0.666, 0.6582, 0.0129], ["N", 0.8284, 0.9974, 0.0113], ["N", 0.6658, 0.1594, 0.014], ["N", 0.8356, 0.4953, 0.0158], ["N", 0.9905, 0.8263, 0.0128], ["N", 0.0028, 0.3296, 0.0133], ["Ga", 0.1701, 0.6698, 0.0541], ["Ga", 0.3342, 0.9996, 0.0533], ["Ga", 0.1663, 0.165, 0.0525], ["Ga", 0.3345, 0.5008, 0.0522], ["Ga", 0.4998, 0.832, 0.0527], ["Ga", 0.4961, 0.3338, 0.0548], ["Ga", 0.6662, 0.6656, 0.0528], ["Ga", 0.8326, 0.9986, 0.0522], ["Ga", 0.6663, 0.161, 0.0547], ["Ga", 0.8352, 0.5032, 0.0562], ["Ga", 0.9986, 0.8331, 0.0528], ["Ga", 0.0004, 0.3303, 0.0541], ["N", 0.0, 0.5, 0.0665], ["N", 0.1667, 0.8333, 0.0665], ["N", 0.0, 0.0, 0.0665], ["N", 0.1667, 0.3333, 0.0665], ["N", 0.3333, 0.6667, 0.0665], ["N", 0.3333, 0.1667, 0.0665], ["N", 0.5, 0.5, 0.0665], ["N", 0.6667, 0.8333, 0.0665], ["N", 0.5, 0.0, 0.0665], ["N", 0.6667, 0.3333, 0.0665], ["N", 0.8333, 0.6667, 0.0665], ["N", 0.8333, 0.1667, 0.0665], ["Ga", 0.0, 0.5, 0.1067], ["Ga", 0.1667, 0.8333, 0.1067], ["Ga", 0.0, 0.0, 0.1067], ["Ga", 0.1667, 0.3333, 0.1067], ["Ga", 0.3333, 0.6667, 0.1067], ["Ga", 0.3333, 0.1667, 0.1067], ["Ga", 0.5, 0.5, 0.1067], ["Ga", 0.6667, 0.8333, 0.1067], ["Ga", 0.5, 0.0, 0.1067], ["Ga", 0.6667, 0.3333, 0.1067], ["Ga", 0.8333, 0.6667, 0.1067], ["Ga", 0.8333, 0.1667, 0.1067], ["N", 0.1667, 0.6667, 0.1199], ["N", 0.3333, 1.0, 0.1199], ["N", 0.1667, 0.1667, 0.1199], ["N", 0.3333, 0.5, 0.1199], ["N", 0.5, 0.8333, 0.1199], ["N", 0.5, 0.3333, 0.1199], ["N", 0.6667, 0.6667, 0.1199], ["N", 0.8333, 1.0, 0.1199], ["N", 0.6667, 0.1667, 0.1199], ["N", 0.8333, 0.5, 0.1199], ["N", 0.0, 0.8333, 0.1199], ["N", 1.0, 0.3333, 0.1199], ["Ga", 0.1667, 0.6667, 0.1601], ["Ga", 0.3333, 1.0, 0.1601], ["Ga", 0.1667, 0.1667, 0.1601], ["Ga", 0.3333, 0.5, 0.1601], ["Ga", 0.5, 0.8333, 0.1601], ["Ga", 0.5, 0.3333, 0.1601], ["Ga", 0.6667, 0.6667, 0.1601], ["Ga", 0.8333, 1.0, 0.1601], ["Ga", 0.6667, 0.1667, 0.1601], ["Ga", 0.8333, 0.5, 0.1601], ["Ga", 0.0, 0.8333, 0.1601], ["Ga", 1.0, 0.3333, 0.1601], ["N", 0.0, 0.5, 0.1732], ["N", 0.1667, 0.8333, 0.1732], ["N", 0.0, 0.0, 0.1732], ["N", 0.1667, 0.3333, 0.1732], ["N", 0.3333, 0.6667, 0.1732], ["N", 0.3333, 0.1667, 0.1732], ["N", 0.5, 0.5, 0.1732], ["N", 0.6667, 0.8333, 0.1732], ["N", 0.5, 0.0, 0.1732], ["N", 0.6667, 0.3333, 0.1732], ["N", 0.8333, 0.6667, 0.1732], ["N", 0.8333, 0.1667, 0.1732], ["Ga", 0.0, 0.5, 0.2134], ["Ga", 0.1667, 0.8333, 0.2134], ["Ga", 0.0, 0.0, 0.2134], ["Ga", 0.1667, 0.3333, 0.2134], ["Ga", 0.3333, 0.6667, 0.2134], ["Ga", 0.3333, 0.1667, 0.2134], ["Ga", 0.5, 0.5, 0.2134], ["Ga", 0.6667, 0.8333, 0.2134], ["Ga", 0.5, 0.0, 0.2134], ["Ga", 0.6667, 0.3333, 0.2134], ["Ga", 0.8333, 0.6667, 0.2134], ["Ga", 0.8333, 0.1667, 0.2134], ["N", 0.1667, 0.6667, 0.2266], ["N", 0.3333, 1.0, 0.2266], ["N", 0.1667, 0.1667, 0.2266], ["N", 0.3333, 0.5, 0.2266], ["N", 0.5, 0.8333, 0.2266], ["N", 0.5, 0.3333, 0.2266], ["N", 0.6667, 0.6667, 0.2266], ["N", 0.8333, 1.0, 0.2266], ["N", 0.6667, 0.1667, 0.2266], ["N", 0.8333, 0.5, 0.2266], ["N", 0.0, 0.8333, 0.2266], ["N", 1.0, 0.3333, 0.2266], ["H", 0.3333, 1.0, 0.2475], ["H", 0.1667, 0.1667, 0.2475], ["H", 0.3333, 0.5, 0.2475], ["H", 0.5, 0.8333, 0.2475], ["H", 0.6667, 0.6667, 0.2475], ["H", 0.6667, 0.1667, 0.2475], ["H", 0.8333, 0.5, 0.2475], ["H", 0.0, 0.8333, 0.2475], ["H", 1.0, 0.3333, 0.2475], ["La", 0.2629, 0.5977, 0.7139], ["La", 0.0877, 0.8179, 0.8321], ["O", 0.0863, 0.7237, 0.9104], ["O", 0.3845, 0.177, 0.9631], ["O", 0.1321, 0.6394, 0.8436], ["O", 0.9793, 0.9873, 0.612], ["La", 0.7654, 0.4622, 0.6959], ["O", 0.6165, 0.5196, 0.8132], ["O", 0.1774, 0.5169, 0.8925], ["O", 0.5695, 0.2195, 0.8519], ["Dy", 0.3735, 0.1042, 0.8807], ["O", 0.2242, 0.3196, 0.6148], ["O", 0.8697, 0.3545, 0.6734], ["La", 0.3919, 0.2774, 0.8139], ["O", 0.9902, 0.9973, 0.9598], ["La", 0.6965, 0.9768, 0.9358], ["O", 0.7186, 0.3938, 0.7419], ["O", 0.0907, 0.3469, 0.7221], ["O", 0.0521, 0.2378, 0.8496], ["La", 0.7928, 0.6127, 0.7722], ["La", 0.4623, 0.7643, 0.6461], ["O", 0.1539, 0.2565, 0.909], ["La", 0.998, 0.0574, 0.8806], ["La", 0.4643, 0.2487, 0.7431], ["La", 0.2383, 0.8779, 0.7651], ["O", 0.4721, 0.5598, 0.8858], ["O", 0.2144, 0.5971, 0.667], ["La", 0.657, 0.7929, 0.7247], ["O", 0.817, 0.8636, 0.6728], ["O", 0.3073, 0.6639, 0.9602], ["O", 0.6971, 0.0635, 0.6655], ["O", 0.1713, 0.3286, 0.9619], ["O", 0.8735, 0.6735, 0.6137], ["La", 0.8249, 0.9735, 0.8071], ["O", 0.2092, 0.7721, 0.7222], ["O", 0.497, 0.2644, 0.6937], ["O", 0.45, 0.6328, 0.7434], ["O", 0.8154, 0.5881, 0.9634], ["Dy", 0.2616, 0.3838, 0.8719], ["O", 0.9215, 0.8993, 0.8415], ["O", 0.2781, 0.0198, 0.8066], ["O", 0.5927, 0.8045, 0.8343], ["O", 0.5146, 0.467, 0.9598], ["La", 0.6266, 0.3321, 0.9461], ["Dy", 0.8291, 0.0046, 0.6387], ["O", 0.91, 0.6714, 0.6734], ["La", 0.3089, 0.8552, 0.9336], ["O", 0.1816, 0.8768, 0.6127], ["La", 0.1121, 0.1946, 0.7515], ["La", 0.4381, 0.3612, 0.6551], ["O", 0.8718, 0.4408, 0.7952], ["O", 0.7084, 0.7874, 0.7753], ["O", 0.5313, 0.9944, 0.617], ["La", 0.0513, 0.398, 0.8213], ["La", 0.4871, 0.0108, 0.8184], ["O", 0.3056, 0.5045, 0.8307], ["La", 0.3909, 0.9697, 0.6989], ["Dy", 0.9947, 0.557, 0.8808], ["O", 0.6402, 0.7839, 0.9617], ["La", 0.6852, 0.2208, 0.6373], ["O", 0.8508, 0.1388, 0.9024], ["La", 0.0972, 0.3946, 0.6392], ["Dy", 0.7313, 0.411, 0.8294], ["O", 0.52, 0.9956, 0.9615], ["La", 0.9973, 0.8733, 0.7034], ["La", 0.4705, 0.6527, 0.7937], ["O", 0.4823, 0.0507, 0.7418], ["O", 0.2969, 0.2158, 0.8581], ["La", 0.176, 0.0617, 0.6354], ["O", 0.1842, 0.0182, 0.9082], ["O", 0.4678, 0.8079, 0.6954], ["O", 0.8989, 0.0124, 0.727], ["O", 0.1879, 0.9325, 0.6716], ["O", 0.6697, 0.8061, 0.6168], ["O", 0.15, 0.8489, 0.9638], ["La", 0.0733, 0.69, 0.6416], ["O", 0.4037, 0.2004, 0.6157], ["O", 0.8746, 0.3642, 0.8536], ["La", 0.4494, 0.6049, 0.9335], ["O", 0.5178, 0.5878, 0.6598], ["O", 0.5427, 0.1772, 0.9112], ["O", 0.4823, 0.8164, 0.9103], ["O", 0.3706, 0.8, 0.7923], ["La", 0.0233, 0.3474, 0.9297], ["La", 0.6995, 0.6976, 0.8622], ["O", 0.3353, 0.3205, 0.7714], ["O", 0.8537, 0.6106, 0.855], ["O", 0.3441, 0.917, 0.8596], ["O", 0.8313, 0.2042, 0.9615], ["O", 0.2106, 0.0473, 0.7352], ["O", 0.2967, 0.6338, 0.614], ["O", 0.567, 0.2418, 0.7924], ["O", 0.9836, 0.4845, 0.6141], ["O", 0.8547, 0.1882, 0.6146], ["O", 0.0133, 0.7668, 0.7866], ["Dy", 0.7433, 0.6753, 0.6457], ["O", 0.832, 0.3988, 0.912], ["La", 0.9461, 0.7815, 0.9345], ["La", 0.3615, 0.7122, 0.8639], ["La", 0.7639, 0.2433, 0.7704], ["O", 0.7956, 0.6812, 0.7261], ["O", 0.9727, 0.2096, 0.7847], ["O", 0.8153, 0.8375, 0.9007], ["La", 0.8963, 0.1792, 0.6965], ["Dy", 0.728, 0.2254, 0.8839], ["Dy", 0.1962, 0.151, 0.9431], ["O", 0.0304, 0.166, 0.6623], ["O", 0.6606, 0.4378, 0.6493], ["O", 0.7118, 0.0934, 0.8066]]}, "structure_after_r2scan": {"lattice_angstrom": [[9.567, 5.524, 0.0], [-9.567, 5.524, 0.0], [0.0, 0.0, 48.675]], "sites_fractional": [["Ga", 0.0037, 0.5052, 0.577], ["Ga", 0.1691, 0.8429, 0.5769], ["Ga", 0.9928, 0.9972, 0.5752], ["Ga", 0.1766, 0.3304, 0.5782], ["Ga", 0.3285, 0.6656, 0.5776], ["Ga", 0.3451, 0.1703, 0.5789], ["Ga", 0.5025, 0.5057, 0.5693], ["Ga", 0.6637, 0.8339, 0.5787], ["Ga", 0.4991, 0.9966, 0.5794], ["Ga", 0.6714, 0.3383, 0.5678], ["Ga", 0.8403, 0.6723, 0.5778], ["Ga", 0.8394, 0.1757, 0.577], ["N", 0.1666, 0.6733, 0.5633], ["N", 0.341, 0.0057, 0.5636], ["N", 0.1719, 0.163, 0.5643], ["N", 0.3339, 0.5004, 0.5627], ["N", 0.4981, 0.8311, 0.564], ["N", 0.5029, 0.338, 0.5623], ["N", 0.6714, 0.6713, 0.5636], ["N", 0.8272, 0.0027, 0.5633], ["N", 0.6675, 0.1684, 0.5635], ["N", 0.8372, 0.5051, 0.5624], ["N", 0.9999, 0.8357, 0.5622], ["N", 0.0105, 0.3387, 0.5641], ["Ga", 0.167, 0.6684, 0.5237], ["Ga", 0.3344, 0.0004, 0.5239], ["Ga", 0.1674, 0.1659, 0.524], ["Ga", 0.3307, 0.5002, 0.5226], ["Ga", 0.4996, 0.833, 0.5242], ["Ga", 0.4977, 0.3319, 0.5215], ["Ga", 0.6699, 0.6702, 0.5229], ["Ga", 0.832, 0.0001, 0.5235], ["Ga", 0.6662, 0.1633, 0.5228], ["Ga", 0.8368, 0.5036, 0.5223], ["Ga", 0.0009, 0.8341, 0.5231], ["Ga", 0.0019, 0.3342, 0.524], ["N", 0.0, 0.5, 0.5099], ["N", 0.1667, 0.8333, 0.5099], ["N", 0.0, 0.0, 0.5099], ["N", 0.1667, 0.3333, 0.5099], ["N", 0.3333, 0.6667, 0.5099], ["N", 0.3333, 0.1667, 0.5099], ["N", 0.5, 0.5, 0.5099], ["N", 0.6667, 0.8333, 0.5099], ["N", 0.5, 0.0, 0.5099], ["N", 0.6667, 0.3333, 0.5099], ["N", 0.8333, 0.6667, 0.5099], ["N", 0.8333, 0.1667, 0.5099], ["Ga", 0.0, 0.5, 0.4697], ["Ga", 0.1667, 0.8333, 0.4697], ["Ga", 0.0, 0.0, 0.4697], ["Ga", 0.1667, 0.3333, 0.4697], ["Ga", 0.3333, 0.6667, 0.4697], ["Ga", 0.3333, 0.1667, 0.4697], ["Ga", 0.5, 0.5, 0.4697], ["Ga", 0.6667, 0.8333, 0.4697], ["Ga", 0.5, 0.0, 0.4697], ["Ga", 0.6667, 0.3333, 0.4697], ["Ga", 0.8333, 0.6667, 0.4697], ["Ga", 0.8333, 0.1667, 0.4697], ["N", 0.1667, 0.6667, 0.4566], ["N", 0.3333, 1.0, 0.4566], ["N", 0.1667, 0.1667, 0.4566], ["N", 0.3333, 0.5, 0.4566], ["N", 0.5, 0.8333, 0.4566], ["N", 0.5, 0.3333, 0.4566], ["N", 0.6667, 0.6667, 0.4566], ["N", 0.8333, 1.0, 0.4566], ["N", 0.6667, 0.1667, 0.4566], ["N", 0.8333, 0.5, 0.4566], ["N", 0.0, 0.8333, 0.4566], ["N", 1.0, 0.3333, 0.4566], ["Ga", 0.1667, 0.6667, 0.4164], ["Ga", 0.3333, 1.0, 0.4164], ["Ga", 0.1667, 0.1667, 0.4164], ["Ga", 0.3333, 0.5, 0.4164], ["Ga", 0.5, 0.8333, 0.4164], ["Ga", 0.5, 0.3333, 0.4164], ["Ga", 0.6667, 0.6667, 0.4164], ["Ga", 0.8333, 1.0, 0.4164], ["Ga", 0.6667, 0.1667, 0.4164], ["Ga", 0.8333, 0.5, 0.4164], ["Ga", 0.0, 0.8333, 0.4164], ["Ga", 1.0, 0.3333, 0.4164], ["N", 0.0, 0.5, 0.4032], ["N", 0.1667, 0.8333, 0.4032], ["N", 0.0, 0.0, 0.4032], ["N", 0.1667, 0.3333, 0.4032], ["N", 0.3333, 0.6667, 0.4032], ["N", 0.3333, 0.1667, 0.4032], ["N", 0.5, 0.5, 0.4032], ["N", 0.6667, 0.8333, 0.4032], ["N", 0.5, 0.0, 0.4032], ["N", 0.6667, 0.3333, 0.4032], ["N", 0.8333, 0.6667, 0.4032], ["N", 0.8333, 0.1667, 0.4032], ["Ga", 0.0, 0.5, 0.363], ["Ga", 0.1667, 0.8333, 0.363], ["Ga", 0.0, 0.0, 0.363], ["Ga", 0.1667, 0.3333, 0.363], ["Ga", 0.3333, 0.6667, 0.363], ["Ga", 0.3333, 0.1667, 0.363], ["Ga", 0.5, 0.5, 0.363], ["Ga", 0.6667, 0.8333, 0.363], ["Ga", 0.5, 0.0, 0.363], ["Ga", 0.6667, 0.3333, 0.363], ["Ga", 0.8333, 0.6667, 0.363], ["Ga", 0.8333, 0.1667, 0.363], ["N", 0.1667, 0.6667, 0.3498], ["N", 0.3333, 1.0, 0.3498], ["N", 0.1667, 0.1667, 0.3498], ["N", 0.3333, 0.5, 0.3498], ["N", 0.5, 0.8333, 0.3498], ["N", 0.5, 0.3333, 0.3498], ["N", 0.6667, 0.6667, 0.3498], ["N", 0.8333, 1.0, 0.3498], ["N", 0.6667, 0.1667, 0.3498], ["N", 0.8333, 0.5, 0.3498], ["N", 0.0, 0.8333, 0.3498], ["N", 1.0, 0.3333, 0.3498], ["H", 0.3333, 1.0, 0.3289], ["H", 0.1667, 0.1667, 0.3289], ["H", 0.3333, 0.5, 0.3289], ["H", 0.5, 0.8333, 0.3289], ["H", 0.6667, 0.6667, 0.3289], ["H", 0.6667, 0.1667, 0.3289], ["H", 0.8333, 0.5, 0.3289], ["H", 0.0, 0.8333, 0.3289], ["H", 1.0, 0.3333, 0.3289], ["Ga", 0.0001, 0.4994, 0.0074], ["Ga", 0.1573, 0.8349, 0.0002], ["Ga", 0.9913, 0.9969, 0.9985], ["Ga", 0.1681, 0.3367, 0.999], ["Ga", 0.3279, 0.6695, 0.9977], ["Ga", 0.3349, 0.1617, 0.9994], ["Ga", 0.4993, 0.4983, 0.9968], ["Ga", 0.6576, 0.8237, 0.9985], ["Ga", 0.4964, 0.9958, 0.9983], ["Ga", 0.6655, 0.3296, 0.0111], ["Ga", 0.8254, 0.6572, 0.9983], ["Ga", 0.8298, 0.1682, 0.9979], ["N", 0.1631, 0.6691, 0.0136], ["N", 0.3311, 0.9961, 0.0135], ["N", 0.1655, 0.1651, 0.0117], ["N", 0.3349, 0.5036, 0.0118], ["N", 0.4953, 0.8304, 0.0129], ["N", 0.4987, 0.3331, 0.0136], ["N", 0.6627, 0.6605, 0.0128], ["N", 0.8252, 0.9987, 0.0118], ["N", 0.6632, 0.1616, 0.0142], ["N", 0.8331, 0.4979, 0.0154], ["N", 0.9874, 0.8289, 0.0132], ["N", 0.9985, 0.3312, 0.0135], ["Ga", 0.1694, 0.6697, 0.0538], ["Ga", 0.3337, 0.9997, 0.0529], ["Ga", 0.1659, 0.1658, 0.0522], ["Ga", 0.3342, 0.5014, 0.052], ["Ga", 0.4996, 0.8327, 0.0525], ["Ga", 0.496, 0.3339, 0.0541], ["Ga", 0.6659, 0.6661, 0.0524], ["Ga", 0.8319, 0.9987, 0.0521], ["Ga", 0.666, 0.1618, 0.0542], ["Ga", 0.8348, 0.5031, 0.0556], ["Ga", 0.998, 0.8333, 0.0527], ["Ga", 0.0, 0.3308, 0.0538], ["N", 0.0, 0.5, 0.0665], ["N", 0.1667, 0.8333, 0.0665], ["N", 0.0, 0.0, 0.0665], ["N", 0.1667, 0.3333, 0.0665], ["N", 0.3333, 0.6667, 0.0665], ["N", 0.3333, 0.1667, 0.0665], ["N", 0.5, 0.5, 0.0665], ["N", 0.6667, 0.8333, 0.0665], ["N", 0.5, 0.0, 0.0665], ["N", 0.6667, 0.3333, 0.0665], ["N", 0.8333, 0.6667, 0.0665], ["N", 0.8333, 0.1667, 0.0665], ["Ga", 0.0, 0.5, 0.1067], ["Ga", 0.1667, 0.8333, 0.1067], ["Ga", 0.0, 0.0, 0.1067], ["Ga", 0.1667, 0.3333, 0.1067], ["Ga", 0.3333, 0.6667, 0.1067], ["Ga", 0.3333, 0.1667, 0.1067], ["Ga", 0.5, 0.5, 0.1067], ["Ga", 0.6667, 0.8333, 0.1067], ["Ga", 0.5, 0.0, 0.1067], ["Ga", 0.6667, 0.3333, 0.1067], ["Ga", 0.8333, 0.6667, 0.1067], ["Ga", 0.8333, 0.1667, 0.1067], ["N", 0.1667, 0.6667, 0.1199], ["N", 0.3333, 1.0, 0.1199], ["N", 0.1667, 0.1667, 0.1199], ["N", 0.3333, 0.5, 0.1199], ["N", 0.5, 0.8333, 0.1199], ["N", 0.5, 0.3333, 0.1199], ["N", 0.6667, 0.6667, 0.1199], ["N", 0.8333, 1.0, 0.1199], ["N", 0.6667, 0.1667, 0.1199], ["N", 0.8333, 0.5, 0.1199], ["N", 0.0, 0.8333, 0.1199], ["N", 1.0, 0.3333, 0.1199], ["Ga", 0.1667, 0.6667, 0.1601], ["Ga", 0.3333, 1.0, 0.1601], ["Ga", 0.1667, 0.1667, 0.1601], ["Ga", 0.3333, 0.5, 0.1601], ["Ga", 0.5, 0.8333, 0.1601], ["Ga", 0.5, 0.3333, 0.1601], ["Ga", 0.6667, 0.6667, 0.1601], ["Ga", 0.8333, 1.0, 0.1601], ["Ga", 0.6667, 0.1667, 0.1601], ["Ga", 0.8333, 0.5, 0.1601], ["Ga", 0.0, 0.8333, 0.1601], ["Ga", 1.0, 0.3333, 0.1601], ["N", 0.0, 0.5, 0.1732], ["N", 0.1667, 0.8333, 0.1732], ["N", 0.0, 0.0, 0.1732], ["N", 0.1667, 0.3333, 0.1732], ["N", 0.3333, 0.6667, 0.1732], ["N", 0.3333, 0.1667, 0.1732], ["N", 0.5, 0.5, 0.1732], ["N", 0.6667, 0.8333, 0.1732], ["N", 0.5, 0.0, 0.1732], ["N", 0.6667, 0.3333, 0.1732], ["N", 0.8333, 0.6667, 0.1732], ["N", 0.8333, 0.1667, 0.1732], ["Ga", 0.0, 0.5, 0.2134], ["Ga", 0.1667, 0.8333, 0.2134], ["Ga", 0.0, 0.0, 0.2134], ["Ga", 0.1667, 0.3333, 0.2134], ["Ga", 0.3333, 0.6667, 0.2134], ["Ga", 0.3333, 0.1667, 0.2134], ["Ga", 0.5, 0.5, 0.2134], ["Ga", 0.6667, 0.8333, 0.2134], ["Ga", 0.5, 0.0, 0.2134], ["Ga", 0.6667, 0.3333, 0.2134], ["Ga", 0.8333, 0.6667, 0.2134], ["Ga", 0.8333, 0.1667, 0.2134], ["N", 0.1667, 0.6667, 0.2266], ["N", 0.3333, 1.0, 0.2266], ["N", 0.1667, 0.1667, 0.2266], ["N", 0.3333, 0.5, 0.2266], ["N", 0.5, 0.8333, 0.2266], ["N", 0.5, 0.3333, 0.2266], ["N", 0.6667, 0.6667, 0.2266], ["N", 0.8333, 1.0, 0.2266], ["N", 0.6667, 0.1667, 0.2266], ["N", 0.8333, 0.5, 0.2266], ["N", 0.0, 0.8333, 0.2266], ["N", 1.0, 0.3333, 0.2266], ["H", 0.3333, 1.0, 0.2475], ["H", 0.1667, 0.1667, 0.2475], ["H", 0.3333, 0.5, 0.2475], ["H", 0.5, 0.8333, 0.2475], ["H", 0.6667, 0.6667, 0.2475], ["H", 0.6667, 0.1667, 0.2475], ["H", 0.8333, 0.5, 0.2475], ["H", 0.0, 0.8333, 0.2475], ["H", 1.0, 0.3333, 0.2475], ["La", 0.2284, 0.617, 0.7141], ["La", 0.0499, 0.8286, 0.8321], ["O", 0.0714, 0.7386, 0.9097], ["O", 0.3644, 0.174, 0.9624], ["O", 0.096, 0.651, 0.8443], ["O", 0.961, 0.9952, 0.6119], ["La", 0.7281, 0.4764, 0.6968], ["O", 0.5832, 0.5396, 0.8157], ["O", 0.141, 0.5206, 0.892], ["O", 0.5351, 0.2324, 0.8524], ["Dy", 0.3436, 0.1165, 0.8802], ["O", 0.2094, 0.3229, 0.6151], ["O", 0.8356, 0.3706, 0.6731], ["La", 0.3545, 0.2985, 0.8149], ["O", 0.9833, 0.0063, 0.9608], ["La", 0.6834, 0.9765, 0.9336], ["O", 0.6824, 0.4111, 0.7424], ["O", 0.0645, 0.3661, 0.7208], ["O", 0.0192, 0.2501, 0.8495], ["La", 0.7507, 0.6271, 0.7728], ["La", 0.4423, 0.7803, 0.6471], ["O", 0.132, 0.2687, 0.9092], ["La", 0.977, 0.0709, 0.8797], ["La", 0.4284, 0.2648, 0.7447], ["La", 0.1948, 0.8927, 0.7653], ["O", 0.4432, 0.565, 0.8866], ["O", 0.1876, 0.6132, 0.6658], ["La", 0.6217, 0.8104, 0.7251], ["O", 0.7829, 0.8768, 0.6726], ["O", 0.2991, 0.6783, 0.961], ["O", 0.6739, 0.0783, 0.6646], ["O", 0.1617, 0.3454, 0.9619], ["O", 0.8487, 0.6769, 0.6144], ["La", 0.7893, 0.9894, 0.8066], ["O", 0.167, 0.7879, 0.7219], ["O", 0.4642, 0.2774, 0.6942], ["O", 0.4107, 0.6511, 0.7433], ["O", 0.8092, 0.596, 0.9631], ["Dy", 0.2312, 0.3982, 0.8719], ["O", 0.8829, 0.9109, 0.8414], ["O", 0.2401, 0.0389, 0.8058], ["O", 0.5498, 0.8162, 0.8349], ["O", 0.4974, 0.4699, 0.9594], ["La", 0.6079, 0.3346, 0.9452], ["Dy", 0.8083, 0.0182, 0.6383], ["O", 0.8776, 0.6862, 0.6744], ["La", 0.3021, 0.8823, 0.9335], ["O", 0.1673, 0.8812, 0.6132], ["La", 0.0781, 0.2136, 0.7518], ["La", 0.4119, 0.3744, 0.6556], ["O", 0.8372, 0.4591, 0.7963], ["O", 0.6674, 0.8026, 0.7755], ["O", 0.521, 0.9998, 0.6161], ["La", 0.018, 0.4131, 0.822], ["La", 0.447, 0.0278, 0.8173], ["O", 0.2715, 0.5142, 0.8309], ["La", 0.3538, 0.9878, 0.7001], ["Dy", 0.962, 0.5673, 0.8813], ["O", 0.631, 0.7885, 0.9617], ["La", 0.6637, 0.2351, 0.6375], ["O", 0.8271, 0.1505, 0.9015], ["La", 0.0861, 0.4079, 0.6389], ["Dy", 0.6953, 0.4255, 0.8303], ["O", 0.5131, 0.0075, 0.9614], ["La", 0.963, 0.8902, 0.7038], ["La", 0.4295, 0.6699, 0.7938], ["O", 0.4391, 0.0635, 0.7434], ["O", 0.254, 0.2196, 0.8587], ["La", 0.159, 0.0724, 0.6348], ["O", 0.1597, 0.0275, 0.9094], ["O", 0.4341, 0.8277, 0.6953], ["O", 0.8606, 0.0327, 0.7275], ["O", 0.1545, 0.9465, 0.6719], ["O", 0.6547, 0.8146, 0.6165], ["O", 0.1357, 0.849, 0.9642], ["La", 0.0429, 0.6992, 0.6442], ["O", 0.3928, 0.2067, 0.6158], ["O", 0.8388, 0.3766, 0.8537], ["La", 0.4269, 0.6099, 0.9336], ["O", 0.4932, 0.6009, 0.661], ["O", 0.5136, 0.1801, 0.9108], ["O", 0.4594, 0.8252, 0.9099], ["O", 0.3226, 0.8113, 0.793], ["La", 0.9995, 0.3546, 0.9293], ["La", 0.6653, 0.7121, 0.8619], ["O", 0.3001, 0.3403, 0.7721], ["O", 0.8193, 0.6233, 0.8571], ["O", 0.3104, 0.9313, 0.8593], ["O", 0.8221, 0.2041, 0.9617], ["O", 0.1712, 0.0648, 0.7351], ["O", 0.2973, 0.6321, 0.6137], ["O", 0.534, 0.267, 0.7931], ["O", 0.982, 0.5049, 0.6138], ["O", 0.8408, 0.2052, 0.6141], ["O", 0.9699, 0.7836, 0.7872], ["Dy", 0.7167, 0.6877, 0.6461], ["O", 0.802, 0.4009, 0.9122], ["La", 0.934, 0.7957, 0.9338], ["La", 0.3269, 0.7278, 0.864], ["La", 0.7325, 0.2638, 0.771], ["O", 0.7571, 0.6973, 0.7263], ["O", 0.9372, 0.2287, 0.7846], ["O", 0.7903, 0.8548, 0.9025], ["La", 0.8699, 0.1978, 0.6957], ["Dy", 0.6988, 0.2304, 0.8831], ["Dy", 0.1809, 0.1664, 0.9432], ["O", 0.0065, 0.1776, 0.6616], ["O", 0.6314, 0.45, 0.6492], ["O", 0.6717, 0.1043, 0.8058]]}, "definitions": "The barrier for holes is the channel's valence edge less the insulator's, and that for electrons is the insulator's conduction edge less the channel's. By our own rule, the glass's valence edge passes over one filled level for every 20 anions, which in oxides usually puts it 0.2 to 0.7 eV under the highest, and with nitrogen can put it further. Its conduction edge passes over up to as many empty levels that are spread over fewer than ten atoms.", "run_times": ["r²SCAN and HSE06 on the channel's crystal in our DFT code (4 atoms): 11 s on 16 vCPUs (Intel Xeon).", "melt, quench and vibrations of the glass with PET-MAD, 6 runs (90 atoms): 1,246 to 1,771 s each on 4 vCPUs (AMD EPYC).", "r²SCAN relaxation of the glass in our DFT code, 6 runs (90 atoms): 284 to 1,079 s each on 16 vCPUs (Intel Xeon).", "levels of the glass in our DFT code, once with HSE06 and twice with dielectric-dependent PBE0, 6 runs (90 atoms): 351 to 621 s each on 16 vCPUs (Intel Xeon).", "melt and quench of the insulator on the channel with PET-MAD, 10 runs (277 atoms): 611 to 4,599 s each on 16 vCPUs (AMD EPYC, Intel Xeon).", "r²SCAN relaxation of the stack in our DFT code, 10 runs (367 atoms): 597 to 1,580 s each on 16 vCPUs (Intel Xeon)."]}